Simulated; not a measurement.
{"formula": "AgAuTeSe3", "space_group": "P2_1/m", "property": "Seebeck coefficient against doping and temperature", "of": {"carriers": "holes"}, "method": {"name": "Boltzmann equation at a constant relaxation time, on r²SCAN's bands with spin–orbit coupling and without rVV10", "program": "The DFT code and BoltzTraP2 26.3.1", "known_error": "In our tests on six undoped semimetals at 300 K, it had the wrong sign in four, and missed the measured coefficients by 9 to 177 μV/K. In later tests with the DFT code on ScAs and WSi₂, whose bands overlap by over 1 eV, it had the right signs, and missed their small coefficients by up to 7 μV/K. In our tests on 18 doped crystals with gaps under 1 eV in r²SCAN, it missed 76 measured coefficients by 24 μV/K in the median, and nine in ten by under 100. Our checks add no k-points between the lines that a note describes, so a value can occasionally be off by several times what they show, above all where many bands cross near an edge, as in a supercell."}, "notes": ["Each mass is that of one parabolic band with as many holes and the same conductivity or Seebeck coefficient. Those are of the holes alone, and count the undoped crystal's own among them.", "The values without an axis are for grains of all orientations side by side. In so low a symmetry the axes are the conductivity's principal ones, which are found anew at each doping and temperature.", "While one sign of carrier conducts, the coefficient depends on how the relaxation time changes with energy, and not on its length. The second set of values has scattering in proportion to the density of states, which in doped crystals missed measurements by more, nearly always falling short, and sometimes had the wrong sign. Among undoped semimetals it had the measured sign in CoSi, NbP, NbAs, TaAs and ScAs, but on r²SCAN's bands not in Fe₂VAl.", "Doping only moves the Fermi level in the static crystal's bands, which is crude at 10²¹ per cm³. Phonon drag and polarons are left out, and whether the crystal can be so doped or so heated isn't calculated.", "The remaining notes are on the crystal's structure and ground state.", "r²SCAN+rVV10 puts Cu's and Ag's filled d levels too high, so such a compound's gap is typically 0.6 to 1.1 eV too narrow, and can close."], "caution": "Some of these results are doubtful; see the notes after them.", "structure": {"cell": {"a": 4.437, "b": 7.856, "c": 8.646, "beta": 96.69}, "sites": [["Ag", "2e", 0.4893, 0.25, 0.6482], ["Au", "2a", 0, 0, 0], ["Te", "2e", 0.3828, 0.25, 0.9502], ["Se", "2e", 0.3977, 0.25, 0.35], ["Se", "4f", 0.0628, 0.0102, 0.2923]], "relaxed_in": "r²SCAN+rVV10", "starting_structure": "a calculated one, made by putting other elements into a structure from the Materials Project or the Crystallography Open Database and relaxing it with the learned potential PET-OMat"}, "values": {"net_doping_per_cm3": [1e+18, 1e+19, 1e+20, 1e+21], "seebeck_coefficient_microvolt_per_K": {"300 K": [21, 63, 78, 30], "600 K": [13, 35, 116, 61], "900 K": [1, 13, 99, 87]}, "seebeck_coefficient_with_scattering_by_density_of_states_microvolt_per_K": {"300 K": [2, 28, 41, -18], "600 K": [6, 16, 54, -19], "900 K": [15, 19, 42, -12]}, "seebeck_coefficient_by_axis_microvolt_per_K": {"best conducting": {"300 K": [-68, 130, 74, 34], "600 K": [-78, -46, 126, 66], "900 K": [-88, -73, 133, 94]}, "second": {"300 K": [119, 14, 79, 26], "600 K": [99, 114, 119, 52], "900 K": [67, 78, 97, 76]}, "third": {"300 K": [28, 23, 85, 30], "600 K": [42, 46, 88, 61], "900 K": [45, 49, 41, 88]}}, "conductivity_over_relaxation_time_1e18_per_ohm_m_s": {"300 K": [1.7, 1.9, 7.2, 46], "600 K": [3.9, 4.0, 7.4, 44], "900 K": [7.1, 7.2, 9.0, 40]}, "conductivity_over_relaxation_time_by_axis_1e18_per_ohm_m_s": {"best conducting": {"300 K": [2.1, 2.3, 10, 64], "600 K": [4.8, 4.6, 10, 61], "900 K": [8.4, 8.2, 11, 57]}, "second": {"300 K": [1.8, 2.0, 7.7, 44], "600 K": [4.0, 4.4, 7.7, 42], "900 K": [7.7, 7.9, 9.0, 38]}, "third": {"300 K": [1.3, 1.3, 3.8, 29], "600 K": [3.0, 3.1, 4.4, 28], "900 K": [5.4, 5.5, 6.4, 25]}}, "undoped_seebeck_coefficient_microvolt_per_K": {"300 K": 16, "600 K": 10, "900 K": -1}, "undoped_seebeck_coefficient_with_scattering_by_density_of_states_microvolt_per_K": {"300 K": -1, "600 K": 5, "900 K": 15}, "undoped_seebeck_coefficient_by_axis_microvolt_per_K": {"best conducting": {"300 K": -74, "600 K": -81, "900 K": -90}, "second": {"300 K": 117, "600 K": 97, "900 K": 65}, "third": {"300 K": 27, "600 K": 42, "900 K": 45}}, "undoped_conductivity_over_relaxation_time_1e18_per_ohm_m_s": {"300 K": 1.7, "600 K": 3.9, "900 K": 7.1}, "undoped_conductivity_over_relaxation_time_by_axis_1e18_per_ohm_m_s": {"best conducting": {"300 K": 2.2, "600 K": 4.8, "900 K": 8.4}, "second": {"300 K": 1.8, "600 K": 4.0, "900 K": 7.6}, "third": {"300 K": 1.2, "600 K": 3.0, "900 K": 5.4}}, "undoped_carriers_of_each_sign_per_cm3": {"300 K": 1.2e+19, "600 K": 2.9e+19, "900 K": 6e+19}, "fermi_level_below_the_valence_band_top_eV": {"300 K": [0.02, 0.04, 0.14, 0.46], "600 K": [0.02, 0.03, 0.12, 0.43], "900 K": [0.02, 0.03, 0.1, 0.4]}, "conductivity_mass_in_electron_masses": {"300 K": [0.37, 0.37, 0.39, 0.62], "600 K": [0.4, 0.4, 0.42, 0.65], "900 K": [0.45, 0.45, 0.47, 0.71]}, "seebeck_mass_in_electron_masses": {"300 K": [0.54, 0.54, 0.59, 1.0], "600 K": [0.59, 0.59, 0.62, 1.0], "900 K": [0.66, 0.66, 0.68, 1.0]}, "highest_power_factor_over_relaxation_time_1e10_W_per_m_K2_s": {"300 K": 4.4, "600 K": 16, "900 K": 30}, "doping_at_that_power_factor_per_cm3": {"300 K": 8e+19, "600 K": 1e+21, "900 K": 1e+21}, "seebeck_coefficient_at_that_power_factor_microvolt_per_K": {"300 K": 87, "600 K": 61, "900 K": 87}, "with_a_coefficient_of_at_least_100_microvolt_per_K": {"highest_power_factor_over_relaxation_time_1e10_W_per_m_K2_s": {"300 K": 4.1, "600 K": 13, "900 K": 28}, "doping_at_that_power_factor_per_cm3": {"300 K": 5e+19, "600 K": 2e+20, "900 K": 6e+20}, "seebeck_coefficient_at_that_power_factor_microvolt_per_K": {"300 K": 101, "600 K": 101, "900 K": 101}}, "overlap_of_these_bands_eV": 0.04}, "ground_state": {"method": "r²SCAN+rVV10", "program": "dft", "energy_above_hull_meV_per_atom": 36, "magnetic_order": "none"}, "notes_on_the_results": {"notes": ["The undoped crystal's own electrons and holes change the coefficient by 10 μV/K or more up to 10¹⁹ per cm³ at 300 K, up to 10²⁰ at 600 K and up to 10²⁰ at 900 K, and the second set's often at heavier doping and lower temperature too. Those values hang on the overlap, and on giving electrons and holes the same relaxation time. r²SCAN can close a real gap. HSE06 gives these bands a gap of 0.28 eV.", "The bands have an overlap of 0.04 eV, against an overlap of 0.08 eV without spin–orbit coupling. A narrow gap or an overlap can change much with the method, and these results with it.", "Within 0.3 eV of their top, the valence bands have maxima at the zone-boundary point k = (0.5, 0, −0.5) (one valley) and at the zone-boundary point k = (0.5, 0, −0.5) (one valley, 0.05 eV lower). Here k is in the reciprocal axes of the conventional cell. Valleys with a barrier of under 15 meV between them count as one. Where two bands cross, the interpolation can make the crossing look like a valley.", "The sums count the calculated bands' states within 1.2 eV of the band edges, with BoltzTraP2's limit on the Fermi function's argument (fd._FD_XMAX) set to 60. For the second set, our script finds the mean squared velocity at each energy in bins of 0.005 meV, on up to eight randomly shifted k-meshes.", "BoltzTraP2 interpolated the bands from 1,896 k-points that symmetry leaves distinct, and misses further points near the edges by about 1 meV. The crystal's lattice planes lie up to 8.6 Å apart, so each k-point near a band edge was put on a line of 16 across the zone, at right angles to those planes. As a check, the sums were repeated with lines of half as many, and with a Fourier series that is smoother from one line to the next, and on a coarser mesh of the interpolated bands, each time with other random shifts. That changes the given tables of Seebeck coefficients and conductivities by 2% or less, with a coefficient's size taken as at least 86 μV/K and at most 500.", "If the real crystal has a gap, even HSE06 may leave it too narrow or closed, since the structure was relaxed without one, which can move the bonds that set it.", "The undoped values hang on the overlap, and the coefficient above all on the assumption that electrons and holes have the same relaxation time. At 300 and 900 K the two sets disagree even in its sign, so the bands alone don't settle it.", "The highest power factor is sought among the dopings of 10¹⁷ to 10²¹ per cm³ that give the coefficient the carriers' own sign, and leave the Fermi level within 0.5 eV of the overlap. At 600 and 900 K it is still rising at one of those limits. At 300, 600 and 900 K its coefficient is under 100 μV/K in size, so the carriers' own conduction of heat would leave a poor thermoelectric."]}, "run_times": {"this_property": ["r²SCAN single point, 2 runs (12 atoms): 9 s (45 k-points) and 44 s (300 k-points) on 4 vCPUs (Intel Xeon 6975P-C).", "r²SCAN single point with band energies, 2 runs (12 atoms, 160 k-points): 22 s (bands at 10 k-points) and 40 s (bands at 248 k-points) on 4 vCPUs (AMD EPYC).", "r²SCAN+SOC single point with band energies, 3 runs (12 atoms, 192 k-points): from 91 s (bands at 48 k-points) to 2.7 min (bands at 130 k-points) on 16 vCPUs (Intel Xeon), summing to 6.7 min.", "r²SCAN+SOC single point with band energies, 9 runs (12 atoms, 192 k-points): from 99 s (bands at 179 k-points) to 5.2 min (bands at 180 k-points) on 16 vCPUs (Intel Xeon), summing to 31 min.", "BoltzTraP2, band interpolation and Boltzmann transport, 4 runs (12 atoms, 7 bands): from 14 s (952 irreducible k-points) to 36 s (1,896 irreducible k-points) on 4 vCPUs (AMD EPYC), summing to 1.8 min.", "BoltzTraP2, band interpolation and search for valleys (12 atoms, 7 bands, 285 irreducible k-points): 3 s on 4 vCPUs (AMD EPYC).", "Together these used 10 vCPU-hours."]}}